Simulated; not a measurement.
{"formula": "Ca3Co2Si4O14", "space_group": "C2/c", "property": "magnetic ground state among collinear orders", "method": {"name": "r²SCAN+U (U = 2.3 eV on Co)", "program": "dft", "known_error": "On oxides and halides with a U in our tests, it told rightly whether a magnet has a net moment or is an antiferromagnet in 158 of 184, missed measured ordered moments by 0.3 μB on average, and gave an order to 10 of 11 that really have none. Its competing phases and elements may have used any of our builds. Put on one zero, their energies agreed within 0.13 meV per atom in nine of ten, but about one magnetic run in fifty ended in another state."}, "notes": ["The moments are spins alone, and a site's is that within a sphere whose radius is about 0.4 of its atom's shortest bond.", "A label such as Co1 counts that element's sites, in the structure's order.", "In our tests on oxides, the gap in r²SCAN with a U missed measured ones by 0.5 eV on average, and was about as often too wide as too narrow."], "caution": "Some of these results are doubtful; see the notes after them.", "structure": {"cell": {"a": 16.82, "b": 7.617, "c": 9.99, "beta": 122.81}, "sites": [["Ca", "4e", 0, 0.3447, 0.25], ["Ca", "8f", 0.1973, 0.031, 0.4598], ["Co", "4a", 0, 0, 0], ["Co", "4e", 0, 0.7899, 0.25], ["Si", "8f", 0.1259, 0.3348, 0.6462], ["Si", "8f", 0.1761, 0.292, 0.1561], ["O", "8f", 0.0518, 0.3988, 0.6903], ["O", "8f", 0.0644, 0.0367, 0.7175], ["O", "8f", 0.086, 0.2032, 0.4968], ["O", "8f", 0.1029, 0.164, 0.0155], ["O", "8f", 0.1654, 0.4962, 0.0926], ["O", "8f", 0.1805, 0.2903, 0.32], ["O", "8f", 0.2203, 0.2651, 0.8157]], "relaxed_in": "r²SCAN+U (U = 2.3 eV on Co)", "starting_structure": "a calculated one from the Materials Project"}, "values": {"magnetic_order": "ferromagnetic", "kind_of_order_is_decided_in_this_method": false, "net_moment_μB_per_formula_unit": 6.0, "magnetisation_T": 0.26, "site_moments_μB": {"Co1": 2.95, "Co2": 1.86, "O2": 0.17, "O3": 0.06, "O4": 0.09}, "list_of_orders": [{"order": "spins opposed in none of the Co1–Co2 pairs at 2.97 Å, none of the Co1–Co1 pairs at 5.00 Å, none of the Co1–Co2 pairs at 6.51 Å and all of the Co2–Co2 pairs at 7.11 Å", "energy_meV_per_magnetic_atom": -0.1}, {"order": "spins opposed in none of the Co1–Co2 pairs at 2.97 Å, none of the Co1–Co1 pairs at 5.00 Å, all of the Co1–Co2 pairs at 6.51 Å and half of the Co2–Co2 pairs at 7.11 Å", "energy_meV_per_magnetic_atom": -0.1}, {"order": "parallel spins", "energy_meV_per_magnetic_atom": 0}, {"order": "spins opposed in all of the Co1–Co2 pairs at 2.97 Å, none of the Co1–Co1 pairs at 5.00 Å, none of the Co1–Co2 pairs at 6.51 Å and half of the Co2–Co2 pairs at 7.11 Å", "energy_meV_per_magnetic_atom": 11.4}]}, "ground_state": {"method": "r²SCAN+U", "program": "dft", "energy_above_hull_meV_per_atom": 41}, "notes_on_the_results": {"notes": ["By their coarse meshes of k-points, the list's energies can be several meV off.", "The magnetic order is undecided, since the lowest states are too close to rank with confidence. One of them has opposed spins and no net moment, and the values are for another.", "No state is clearly lower than this one, of those found from 13 collinear starts. The list's distances and energies, per Co, are from rougher runs with fewer k-points, on the structure relaxed from parallel spins. With the full k-points, and relaxed only where that promised a gain, the best other state lies 0.1 meV per Co lower. That is so slight that parallel spins are shown by convention. The list leaves out further states, from +2.6 up.", "The electrons with a U may settle in several states, and this is the lowest that a search found in this cell. A run that starts from free atoms' orbitals, with high parallel spins, ends instead in another insulating state. That lies 24 meV per atom above the lowest state that a search of the orbitals finds, with both on a starting guess that a learned potential had relaxed and DFT hadn't."]}}